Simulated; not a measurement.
{"property": "segregation of a dopant, solute or vacancy to a planar fault", "host": "Re", "host_structure": "hcp", "fault": "I2 stacking fault on (0 0 0 1)", "guest": "As on a site of Re", "series": ["Guests on sites of Re at the I2 stacking fault on (0 0 0 1) in hcp Re"], "definition": "A segregation energy is that of the cell with the guest at a site, less that with it at the reference, 12.3 Å from the fault's middle. A negative one means that the fault binds the guest.", "method": "r²SCAN, with plane waves and PAW, in a fixed periodic cell of 144 sites, in which the faults lie 27 Å apart and the guest 9.6 Å from its images. The learned potential PET-MAD, which knows no charge, relaxed 15 starts, with the guest or its neighbours pushed off each site. r²SCAN relaxed every atom, from each ideal site, keeping each start's symmetry. The plane waves faded out smoothly about a cutoff of 420 eV, with Gaussian smearing of 0.2 eV, and energies are taken to zero width. It was relaxed on 4×4×1 k-points, and its energy is on 7×7×2. The DFT code's search for lower electronic states ran on each final structure, on the coarser mesh, and included magnetic ones. PBEsol and RPBE repeated the main sites as single points on r²SCAN's structures, at 330 and 330 eV. The structures were scaled by 0.997 for PBEsol and 1.009 for RPBE, which brings the pure host to that functional's own volume. There is no spin–orbit coupling, and no vibration or temperature. Neighbours are listed out to 3.34 Å, or to 1.22 times the nearest one's distance if that is more.", "known_errors": "No segregation energy has been checked directly. The changes that they imply in an intrinsic fault's energy missed their check against four measured alloys of Cu and Ag, with 5 to 10% of solute: all fell, as measured, but the median error was 75% (8 mJ/m²), and the three of Cu fell too far. Wider or longer cells, or denser k-meshes, moved the energies of ten substitutional solutes in nonmagnetic elemental metals by 0.005 eV (5%) on average, and at most by 0.02. Larger cells weren't tried in compounds. A search with three times the starts and no symmetry changed one of 13 cases drawn at random, none of them an interstitial, by over 0.01 eV. That was Ni in TiN, by 0.06, which can leave its site in several directions. A metal's expansion is an estimate, corrected by the finer mesh's stress and a guessed stiffness, and can differ by 0.05 Å from its relaxed structure's.", "doubts": ["Some of these results are doubtful; see the notes after them."], "segregation_energy_on_the_site_nearest_the_fault's_middle_eV": {"r2SCAN": 0.365, "PBEsol": 0.28, "RPBE": 0.26}, "agreement": "The methods agree on the sign. They span 0.105, or 35% of their mean size.", "lowest_site_near_the_fault": {"height_ang": -3.36, "segregation_energy_eV": {"r2SCAN": 0.033, "PBEsol": -0.016, "RPBE": -0.013}}, "sites": [{"height_ang": -1.11, "segregation_energy_eV": {"r2SCAN": 0.365, "PBEsol": 0.28, "RPBE": 0.26}, "r2SCAN": {"without_the_guest": {"stacking": "cubic", "neighbours_ang": "3 Re at 2.731, 9 Re at 2.759", "bader_charge_e": -0.03}, "neighbours_ang": "1 Re at 2.795, 2 Re at 2.801, 4 Re at 2.814, 3 Re at 2.820, 2 Re at 2.831", "move_off_the_site_ang": 0.01, "bader_charge_e": -0.4, "segregation_on_the_coarser_mesh_eV": 0.359}}, {"height_ang": -3.36, "segregation_energy_eV": {"r2SCAN": 0.033, "PBEsol": -0.016, "RPBE": -0.013}, "r2SCAN": {"without_the_guest": {"stacking": "hexagonal", "neighbours_ang": "3 Re at 2.728, 9 Re at 2.759", "bader_charge_e": 0.03}, "neighbours_ang": "9 Re at 2.783, 3 Re at 2.816", "move_off_the_site_ang": 0.02, "bader_charge_e": -0.42, "segregation_on_the_coarser_mesh_eV": 0.054}}, {"height_ang": -5.58, "segregation_energy_eV": {"r2SCAN": 0.181}, "r2SCAN": {"without_the_guest": {"stacking": "hexagonal", "neighbours_ang": "3 Re at 2.728, 3 Re at 2.749, 6 Re at 2.759", "bader_charge_e": 0.0}, "neighbours_ang": "3 Re at 2.766, 3 Re at 2.782, 6 Re at 2.789", "move_off_the_site_ang": 0.03, "bader_charge_e": -0.45, "segregation_on_the_coarser_mesh_eV": 0.197}}, {"height_ang": -10.04, "segregation_energy_eV": {"r2SCAN": 0.052}, "r2SCAN": {"without_the_guest": {"stacking": "hexagonal", "neighbours_ang": "3 Re at 2.735, 3 Re at 2.747, 6 Re at 2.759", "bader_charge_e": 0.0}, "neighbours_ang": "3 Re at 2.771, 5 Re at 2.783, 2 Re at 2.786, 2 Re at 2.792", "move_off_the_site_ang": 0.02, "bader_charge_e": -0.45, "segregation_on_the_coarser_mesh_eV": 0.07}}, {"height_ang": -12.28, "role": "the reference", "stands_at_eV": 0.0, "r2SCAN": {"without_the_guest": {"stacking": "hexagonal", "neighbours_ang": "3 Re at 2.735, 3 Re at 2.747, 6 Re at 2.759", "bader_charge_e": 0.0}, "neighbours_ang": "3 Re at 2.771, 2 Re at 2.779, 5 Re at 2.787, 2 Re at 2.792", "move_off_the_site_ang": 0.02, "bader_charge_e": -0.45}}], "change_in_the_fault's_energy_for_each_percent_of_those_sites_mJ_per_m2": {"about": "It's an estimate for dilute guests spread at random, with no segregation. One part sums the energies on the 6 atomic planes of Re nearest the fault, and is uncertain by about 7.6, from the reference alone. The other is from the clean fault's energies in the DFT code under biaxial strains of ±2%, as each per cent changes the lattice by +0.008%, taken as alike along all axes.", "r2SCAN": 28.1, "its_parts": {"from_the_sites": 28.1, "from_the_lattice": 0.0}}, "relaxation_volume_at_the_reference_from_the_cell's_pressure_r2SCAN_ang3": 0.4, "clean_fault_r2SCAN": {"energy_mJ_per_m2": 201, "expansion_along_the_normal_ang": 0.01, "volume_for_each_site_ang3": 14.71}, "perfect_crystal_r2SCAN": {"space_group": "P6_3/mmc (194)", "unstrained_cell_to_which_the_indices_refer": {"a_ang": 2.759, "b_ang": 2.759, "c_ang": 4.461, "alpha": 90.0, "beta": 90.0, "gamma": 120.0}, "bulk_modulus_at_fixed_shape_and_sites_GPa": 387}, "structures_r2SCAN": {"about": "The atoms are those nearest the guest, in Å from it, with z along the fault's normal.", "cell_ang": [[8.276, -4.778, 0.0], [0.0, 9.557, 0.0], [-1.379, -0.796, 26.776]], "at_a_height_of_-1.11_ang": ["As 0.000 0.000 0.000", "Re -1.381 -0.797 -2.296", "Re -0.001 1.594 -2.304", "Re 1.380 -0.798 -2.304", "Re -0.006 -1.639 2.285", "Re -1.423 0.815 2.285", "Re 1.407 2.439 -0.024", "Re 2.816 -0.001 -0.024", "Re 1.417 0.818 2.296", "Re 1.402 -2.447 -0.021", "Re -1.418 2.438 -0.021", "Re -1.417 -2.450 -0.022", "Re -2.831 -0.002 -0.022", "Re 2.732 -1.581 2.204", "Re -0.003 3.156 2.204", "Re -2.742 -1.583 2.204", "Re -0.002 -3.180 -2.243", "Re -2.755 1.588 -2.243", "Re 2.752 1.589 -2.248", "Re -0.005 -0.003 -4.517", "Re -1.386 -0.800 4.460", "Re -0.009 1.586 4.469", "Re 1.369 -0.801 4.469", "Re 4.128 2.383 0.020", "Re -0.005 4.777 0.018", "Re 4.134 -2.393 0.018", "Re 1.378 -4.003 2.223", "Re -2.778 3.195 2.223", "Re -1.388 -4.006 2.223", "Re -4.164 0.801 2.223"], "at_the_reference": ["As 0.000 0.000 0.000", "Re 0.001 -1.596 2.264", "Re -1.382 0.799 2.264", "Re 1.389 0.802 2.262", "Re -1.364 -2.421 -0.025", "Re -2.779 0.029 -0.025", "Re 1.377 -2.421 -0.026", "Re -1.409 2.403 -0.026", "Re 1.380 0.797 -2.286", "Re 0.000 -1.589 -2.289", "Re -1.376 0.794 -2.289", "Re 1.422 2.403 -0.025", "Re 2.792 0.030 -0.025", "Re 2.760 -1.593 2.196", "Re 0.001 3.187 2.196", "Re -2.759 -1.593 2.201", "Re 2.763 -1.595 -2.233", "Re 0.000 3.190 -2.233", "Re -2.764 -1.596 -2.237", "Re 0.003 0.002 4.499", "Re 0.003 0.002 -4.566", "Re -4.109 -2.372 -0.015", "Re 0.006 4.757 -0.015", "Re 4.123 -2.374 -0.015", "Re -1.378 -3.989 2.214", "Re -4.144 0.801 2.214", "Re 1.383 -3.988 2.216", "Re -2.762 3.192 2.216", "Re 2.765 3.190 -2.246", "Re 4.145 0.800 -2.246"]}, "notes_on_the_results": {"doubts": ["The two farthest sites differ by 0.052 eV, or 14% of the largest energy near the fault, so the reference is that uncertain."]}, "run_times": ["r²SCAN relaxation of the perfect crystal, in the DFT code (2 atoms): 23 s on 8 vCPUs (AMD EPYC).", "r²SCAN relaxation of a fault, with single points of it and of the perfect crystal, in the DFT code (12 atoms): 305 s on 16 vCPUs (AMD EPYC).", "a search of a guest's sites and forms on the learned potential PET-MAD (144 atoms): 49 s on 16 vCPUs (AMD EPYC).", "r²SCAN runs of the wide cell without a guest, in the DFT code, 2 runs (144 atoms): 230 to 672 s each on 16 vCPUs (AMD EPYC, Intel Xeon 6975P-C).", "r²SCAN relaxation and single point of a guest at one site, in the DFT code, 5 runs (144 atoms): 3,105 to 7,113 s each on 16 vCPUs (AMD EPYC, AMD EPYC 9755, Intel Xeon, Intel Xeon 6975P-C).", "PBEsol search for the perfect crystal's volume, in the DFT code (2 atoms): 11 s on 8 vCPUs (AMD EPYC).", "PBEsol single points on r²SCAN's structures, in the DFT code, 3 runs (144 atoms): 1,324 to 1,472 s each on 16 vCPUs (AMD EPYC 9755, Intel Xeon 6975P-C).", "RPBE search for the perfect crystal's volume, in the DFT code (2 atoms): 14 s on 8 vCPUs (AMD EPYC).", "RPBE single points on r²SCAN's structures, in the DFT code, 3 runs (144 atoms): 1,289 to 1,668 s each on 16 vCPUs (AMD EPYC 9755, Intel Xeon 6975P-C)."]}